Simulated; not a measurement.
{"formula": "Hf2Co2Ga", "space_group": "P4/mbm", "property": "magnetic ground state among collinear orders", "method": {"name": "r²SCAN", "program": "dft", "known_error": "On metals of V to Ni other than oxides and halides in our tests, it told rightly whether a magnet has a net moment or is an antiferromagnet in 82 of 96, made strong magnets' net moments 14% too large on average, and gave moments to 13 of 22 that have no magnetic order. Its competing phases and elements may have used any of our builds. Put on one zero, their energies agreed within 0.13 meV per atom in nine of ten, but about one magnetic run in fifty ended in another state."}, "notes": ["The moments are spins alone, and a site's is that within a sphere whose radius is about 0.4 of its atom's shortest bond.", "The values with spin–orbit coupling rest on a further run, with no atom moved and the spins started along c. All the others leave it out.", "r²SCAN puts the magnetic metals Cr, Fe and Co too low in energy beside many of their compounds, so one that has been made can seem unstable, most of all where that element is among its competing phases.", "Plain r²SCAN's moments in the antiferromagnetic metals that we tested were about right where the measured ones are large, but 1 to 2 μB too high where those are about 2 μB or less. Plain r²SCAN also gives moments, small or large, to many metals that have no magnetic order."], "caution": "Some of these results are doubtful; see the notes after them.", "structure": {"cell": {"a": 6.929, "c": 3.297}, "sites": [["Hf", "4g", 0.1777, 0.6777, 0], ["Co", "4h", 0.3803, 0.8803, 0.5], ["Ga", "2b", 0, 0, 0.5]], "relaxed_in": "r²SCAN", "starting_structure": "a calculated one from the Alexandria database"}, "values": {"magnetic_order": "antiferromagnetic", "kind_of_order_is_decided_in_this_method": true, "net_moment_μB_per_formula_unit": 0.0, "site_moments_μB": {"Co": [1.22, -1.22]}, "with_spin_orbit": {"sizes_of_spin_moments_μB": {"Co": 1.22}}, "without_it_on_the_same_k_points": {"sizes_of_spin_moments_μB": {"Co": 1.22}}, "list_of_orders": [{"order": "the ground state's order (spins opposed in none of the Co–Co pairs at 2.35 Å, none at 3.32 Å and all at 3.89 Å)", "energy_meV_per_magnetic_atom": -18.4}, {"order": "spins opposed in none of the Co–Co pairs at 2.35 Å, none at 3.32 Å and half at 3.89 Å", "energy_meV_per_magnetic_atom": -13.9}, {"order": "parallel spins", "energy_meV_per_magnetic_atom": 0}, {"order": "spins opposed in none of the Co–Co pairs at 2.35 Å, all at 3.32 Å and half at 3.89 Å", "energy_meV_per_magnetic_atom": 22}, {"order": "spins opposed in all of the Co–Co pairs at 2.35 Å, none at 3.32 Å and half at 3.89 Å (0.9 μB on Co)", "energy_meV_per_magnetic_atom": 95}]}, "ground_state": {"method": "r²SCAN", "program": "dft", "energy_above_hull_meV_per_atom": 112}, "notes_on_the_results": {"notes": ["By their coarse meshes of k-points, the list's energies can be several meV off.", "Another structure of this formula, one from Alexandria in space group Immm, lies 34 meV per atom below the crystal.", "Spins are parallel out to 3.30 Å, and opposed in all of the Co–Co pairs at 3.91 Å and in none at 4.05 Å. The spins form (100) layers 1.8 Å apart, two up and two down.", "This is the lowest state found from 12 collinear starts. The list's distances and energies, per Co, are from rougher runs with fewer k-points, on the structure relaxed from parallel spins. With the two compared states relaxed and with the full k-points, this state lies 19.8 meV per Co below parallel spins. The list leaves out further states, from +24 up."]}}